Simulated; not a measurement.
{"formula": "Sr2AgIrO6", "space_group": "P-1", "property": "surface energy and band edges", "of": {"face": "(1 0 0)", "termination": "O, with O at 0.79 Å and O at 1.31 Å beneath it as cut"}, "method": {"name": "r²SCAN on a slab, with HSE06 for the band edges that are marked so", "program": "dft", "known_error": "Magnets with a gap are untested, and on ten faces of other crystals ionisation energies were on average 0.8 eV too low in r²SCAN and 0.4 eV off in HSE06, and up to 1.7 and 1.1 too low."}, "notes": ["The slab was started in the crystal's magnetic order, and no other was tried at the face.", "The moments are sizes, for each element's outermost atoms, however deep those lie. Each is within a sphere whose radius is about 0.4 of its atom's shortest bond, so a change in that bond at the face changes the value by that alone.", "The cut isn't flat, but goes round some atoms.", "The cut breaks 16.8 Sr–O (2.51 to 2.84 Å) and 4.2 Ag–O (2.18 Å) bonds per nm², besides 4.2 Ag–O (2.76 Å) contacts, for the two new faces together.", "The slab's atoms weren't shaken in DFT, so any distortion that orders the orbitals at the face may have been missed. In our tests with a U on six faces whose ions have a choice of orbitals, shaking lowered two surface energies, by 12 and 23%.", "The slab is bare and stoichiometric. A learned potential (PET-OMat) chose its cut and starting positions, from which r²SCAN relaxed it, with its middle held. A reconstruction may have been missed.", "The values leave out spin–orbit coupling.", "The remaining notes are on the crystal's structure and ground state.", "The magnetic orders were compared without spin–orbit coupling, which is strong on Ir, and can change which is lowest.", "r²SCAN can choose the wrong magnetic order, or give one to a crystal that really has none."], "caution": "Some of these results are doubtful; see the notes after them.", "values": {"surface_energy_J_per_m2": 0.81, "ionisation_energy_eV": 5.43, "electron_affinity_eV": 5.05, "ionisation_energy_hse06_eV": 6.14, "electron_affinity_hse06_eV": 4.74, "gap_at_face_eV": 0.38, "tensile_surface_stress_averaged_over_directions_N_per_m": 1.1, "outer_atoms_move_out_from_slab_middle_A": {"O": -0.44}, "moment_within_spheres_of_topmost_atoms_μB": {"Ir": 0.63}, "their_moment_within_spheres_in_the_crystal_μB": {"Ir": 1.0}}, "structure": {"cell": {"a": 5.815, "b": 6.119, "c": 7.799, "alpha": 86.46, "beta": 87.59, "gamma": 82.81}, "sites": [["Ag", "2i", 0.2419, 0.2532, 0.2514], ["Sr", "2i", 0.2573, 0.7398, 0.4898], ["Sr", "2i", 0.2634, 0.7755, 0.0044], ["Ir", "2i", 0.2397, 0.2516, 0.7514], ["O", "2i", 0.0615, 0.5789, 0.2557], ["O", "2i", 0.0896, 0.0024, 0.6998], ["O", "2i", 0.1742, 0.187, 0.9926], ["O", "2i", 0.3077, 0.3206, 0.5107], ["O", "2i", 0.3982, 0.4931, 0.7992], ["O", "2i", 0.4655, 0.94, 0.2383]], "relaxed_in": "r²SCAN", "starting_structure": "a calculated one from the Alexandria database", "slab": {"atoms": 120, "thickness_A": 17.3, "surface_cell": {"a": 7.8, "b": 12.24, "gamma": 93.5}}}, "ground_state": {"method": "r²SCAN", "program": "dft", "energy_above_hull_meV_per_atom": 28, "magnetic_order": "antiferromagnetic", "kind_of_order_is_decided_in_this_method": false}, "notes_on_the_results": {"notes": ["Relaxing moves O atoms by up to 1.1 Å, so the values are of a face that has rearranged, and may no longer end as it was cut.", "The surface stress isn't converged with thickness: a thinner slab gives 0.7 N/m.", "The remaining notes are on the crystal's structure and ground state.", "The crystal's relaxation began in space group R3 with 10 atoms in the primitive cell, and didn't keep that symmetry.", "The magnetic order is undecided, since the states that were compared may fill their orbitals differently.", "Against the structure on which the magnetic orders were first compared, the lowest one's relaxation strains the crystal by up to 9.5% and shifts atoms by up to 0.47 Å.", "Without a U, the gap in r²SCAN of a compound with moments on an open d shell can be several times too narrow."]}, "run_times": {"this_property": ["The learned potential PET-OMat, first guess at the structure, which DFT may not use (40 atoms): 10 s on 4 vCPUs (AMD EPYC).", "The learned potential PET-OMat, screening and relaxations of candidate slabs, 4 runs: from 2.8 min (at most 96 atoms, 1 face) to 15 min (at most 200 atoms, 11 faces) on 16 vCPUs, summing to 28 min.", "r²SCAN relaxation in a fixed cell, 9 runs (spin-polarised, cell with vacuum): from 46 s (40 atoms, 12 k-points, 8 steps) to 16 min (120 atoms, 21 k-points, 11 steps) on 16 vCPUs, summing to 59 min.", "r²SCAN single point, 16 runs (spin-polarised): from 21 s (40 atoms, 9 k-points, cell with vacuum) to 14 min (120 atoms, 15 k-points, cell with vacuum) on 16 vCPUs, summing to 61 min.", "r²SCAN single point, 2 runs (120 atoms, 50 k-points, spin-polarised, cell with vacuum): 7.6 to 17 min each on 32 vCPUs.", "r²SCAN single point with band energies, 5 runs (spin-polarised): from 26 s (40 atoms, 18 k-points, bands at 1 k-point) to 17 min (120 atoms, 12 k-points, bands at 17 k-points, cell with vacuum) on 16 vCPUs (Intel Xeon), summing to 40 min.", "r²SCAN single point with band energies (120 atoms, 50 k-points, bands at 22 k-points, spin-polarised, cell with vacuum): 11 min on 32 vCPUs (AMD EPYC).", "HSE06 single point with band energies (40 atoms, 18 k-points, bands at 5 k-points, spin-polarised): 1.7 min on 32 vCPUs (Intel Xeon).", "HSE06 single point, 3 runs (spin-polarised, cell with vacuum): from 2.3 min (40 atoms, 9 k-points) to 34 min (80 atoms, 6 k-points) on 16 vCPUs, summing to 48 min.", "Together these used 83 vCPU-hours.", "These runs were for 4 cuts of its faces together."]}}